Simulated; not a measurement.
{"formula": "Y3InO6", "space_group": "R-3", "property": "surface energy and band edges", "of": {"face": "(2 1 -3 4)", "termination": "Y2O2, with O at 0.20 Å beneath it as cut"}, "method": {"name": "r²SCAN on a slab, with HSE06 for the band edges that are marked so", "program": "dft", "known_error": "In our tests on ten faces, ionisation energies were on average 0.4 eV off in HSE06 and 0.8 in r²SCAN, and up to 1.1 and 1.7 too low (MgO), and seven faces' affinities 0.3 and 0.4 eV off on average, and up to 0.9 and 1.2; the surface energy is untested."}, "notes": ["The band edges are the crystal's own, and leave out the face's states in the gap.", "The cut breaks 11.4 Y–O (2.22 to 2.34 Å) and 2.9 In–O (2.16 to 2.20 Å) bonds per nm², for the two new faces together.", "The slab is bare and stoichiometric. A learned potential (PET-OMat) chose its cut and starting positions, from which r²SCAN relaxed it, with its middle held. A reconstruction may have been missed.", "The remaining notes are on the crystal's structure and ground state.", "The gap in r²SCAN is typically 20 to 30% too narrow, by our tests."], "caution": "The crystal's structure or ground state is in some doubt; see the notes after the results.", "structure": {"cell": {"a": 9.52, "c": 11.063}, "sites": [["Y", "18f", 0.0407, 0.2665, 0.2065], ["In", "3a", 0, 0, 0], ["In", "3b", 0, 0, 0.5], ["O", "18f", 0.0267, 0.2136, 0.4028], ["O", "18f", 0.028, 0.1872, 0.8752]], "relaxed_in": "r²SCAN", "starting_structure": "a calculated one from the Alexandria database", "slab": {"atoms": 160, "thickness_A": 16.5, "surface_cell": {"a": 6.62, "b": 21.15, "gamma": 88.8}}}, "values": {"surface_energy_J_per_m2": 1.34, "ionisation_energy_eV": 5.53, "electron_affinity_eV": 1.3, "ionisation_energy_hse06_eV": 6.2, "electron_affinity_hse06_eV": 1.0, "gap_at_face_eV": 2.74, "filled_surface_states_above_valence_top_eV": 0.84, "empty_surface_states_below_conduction_bottom_eV": 0.64, "tensile_surface_stress_averaged_over_directions_N_per_m": 0.3, "outer_atoms_move_out_from_slab_middle_A": {"Y": {"least": -0.35, "greatest": -0.24}, "O": -0.07}}, "ground_state": {"method": "r²SCAN", "program": "dft", "energy_above_hull_meV_per_atom": 9, "magnetic_order": "none"}, "notes_on_the_results": {"notes": ["The remaining notes are on the crystal's structure and ground state.", "Learned potentials relaxed some other structures of this formula and put them higher, and DFT didn't calculate them, so one may still be lower."]}, "run_times": {"this_property": ["The learned potential PET-OMat, first guess at the structure, which DFT may not use (20 atoms): 8 s on 4 vCPUs (Intel Xeon).", "The learned potential PET-OMat, screening and relaxations of candidate slabs, 4 runs (at most 128 atoms): from 66 s (1 face) to 6.9 min (14 faces) on 16 vCPUs, summing to 11 min.", "r²SCAN relaxation in a fixed cell, 6 runs (cell with vacuum): from 56 s (80 atoms, 4 k-points, 8 steps) to 4.5 min (120 atoms, 4 k-points, 12 steps) on 16 vCPUs (AMD EPYC), summing to 13 min.", "r²SCAN single point, 16 runs: from 10 s (20 atoms, 56 k-points) to 4.6 min (60 atoms, 81 k-points, cell with vacuum) on 16 vCPUs (AMD EPYC), summing to 22 min.", "r²SCAN single point, 2 runs (20 atoms): 11 s (4×4×4 k-mesh) and 25 s (48 k-points) on 4 vCPUs.", "r²SCAN single point with band energies, 3 runs (cell with vacuum): from 2.0 min (120 atoms, 12 k-points, bands at 14 k-points) to 5.5 min (180 atoms, 4 k-points, bands at 14 k-points) on 16 vCPUs (AMD EPYC), summing to 9.9 min.", "r²SCAN single point with band energies, 2 runs (20 atoms, bands at 1 k-point): 6 s (3×3×3 k-mesh) and 7 s (32 k-points) on 4 vCPUs (AMD EPYC).", "HSE06 single point with band energies (20 atoms, 3×3×3 k-mesh, bands at 2 k-points): 27 s on 16 vCPUs (AMD EPYC).", "HSE06 single point, 3 runs (cell with vacuum): from 80 min (120 atoms, 2 k-points) to 2.4 h (80 atoms, 4 k-points) on 32 vCPUs, summing to 5.1 h.", "Together these used 178 vCPU-hours.", "These runs were for 5 cuts of its faces together."]}}